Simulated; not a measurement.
{"title": "P (adatom) + Si (top layer) → P (top layer) + Si (adatom), on Si₀.₅Ge₀.₅(001)-2×1, strained to the lattice of Si (−2.0%), with its path", "sort": "an adatom's exchange into the top layer", "process": "epitaxy on Si₀.₅Ge₀.₅ from the vapour, or its doping, pretreatment or contamination", "equation": "P (adatom) + Si (top layer) → P (top layer) + Si (adatom)", "surface": "Si₀.₅Ge₀.₅(001)-2×1, strained to the lattice of Si (−2.0%): rows of dimers, eight to a cell. It is clean. Before the step it holds one adatom, in the lowest place that was found outside the top layer. The displaced atom ends wherever the lowest path that was found leaves it, which needn't be its own lowest place.", "series": [{"series": "an adatom's exchange into the top layer, as the crystal changes (dopant: P; face: (001)-2×1; cover: none; strain: that of growth on Si)", "what_changes": "the crystal", "here": "Si₀.₅Ge₀.₅"}, {"series": "an adatom's exchange into the top layer, as the dopant changes (crystal: Si₀.₅Ge₀.₅; face: (001)-2×1; cover: none; strain: that of growth on Si)", "what_changes": "the dopant", "here": "P"}], "method": {"slab": "The slab has 7 atomic layers, and was built, before its strain, at the weighted mean of the r²SCAN+rVV10 lattice constants of Si and Ge. Its atoms are in one fixed random arrangement, apart from the site's, and other arrangements would give other values. Its lowest two layers are held, as is the underside's ending of H. The top's reconstruction and cover were chosen, and weren't tested against others. For this record DFT relaxed all but the 64 held atoms of the slab's 145 (Ge₅₅Si₅₇PH₃₂), in a periodic cell of 15.37 by 15.37 Å at 90° (2.36 nm²) that is 25 Å high.", "dft": "Plane-wave PAW DFT in our DFT code, with a cutoff of 510 eV (around which the plane waves fade out), the single k-point (0.25, 0.25), Gaussian smearing of 0.02 eV and a dipole correction. Structures were converged on r²SCAN+rVV10's own forces, to 0.03 eV/Å unless a doubt says otherwise, by our optimiser, in which a learned potential only chooses the next point. Each energy is then a single point with a search for lower electronic states, magnetic ones included. The values in HSE06-D3(BJ), rev-vdW-DF2 and RPBE are such single points on r²SCAN+rVV10's structures, and not those methods' own minima or saddles. RPBE has no dispersion term, so can put a state that dispersion binds, as it does a large adsorbed molecule, far too high.", "search": "Paths were searched with the potential PET-MAD (PET-MAD-S 1.6, learned from r²SCAN without spin), with D3(BJ) added. It relaxed 32 chains of images to 8 given ends, and found 31 paths, repeats included. DFT's path ran on past the finished exchange, to an end that was little or no lower, and that tail is left out. 3 of the lowest paths were then tried in DFT. The record gives one that runs downhill from the gas if there is one, and otherwise the lowest, preferring those without side reactions. Each saddle has a negative curvature in DFT, and was followed down on both sides. A lower path, or another reaction altogether, may exist.", "zero_point_terms": "They are harmonic, from the vibrations of 6 atoms at and around the reacting bonds, with all the others held. Each is for r²SCAN+rVV10's own states, and needn't suit a method whose value is between others. ", "warnings": "The optimiser's points go through the program's interface for dynamics, which can warn of a trajectory's energy whenever the search jumps to an unrelated structure. A real change of electronic state at a given structure shows against its single point, and is then listed as a doubt."}, "known_errors": ["This sort of step hasn't been checked against measurements. Where 17 of our saddles' energies from the gas were set against experiments, mostly for small molecules on silicon and metals, r²SCAN+rVV10 was off by 0.38 eV on average (70% of their mean size), and too low in 16. On the same structures the error was 0.30 eV (55%) in rev-vdW-DF2, 0.28 eV (51%) in RPBE.", "In 94 random steps of this kind, a second search with two to four times the tries found a path more than 0.1 eV lower, or one with no barrier, in 6, where barriers averaged 1.0 eV. Six slower ones hadn't ended, and neither search can find a mechanism that wasn't among its routes.", "On our structures, mostly of non-metals, VASP's single points repeated 133 of r²SCAN+rVV10's barriers to 0.008 eV on average (1% of their mean size), and 159 reaction energies to 0.012 eV (1%). A finer k-mesh moved such values by under 0.01 eV on average (under 1%), and by 0.17 eV at most.", "Energies are electronic ones, extrapolated to no smearing, with no zero-point, thermal or entropy terms and no spin–orbit coupling. They hold for this slab and coverage, and the slab's size wasn't varied for this case."], "doubts": ["Some of these results are doubtful; see the notes after them."], "reacting_bonds": {"site_and_mechanism": "the P adatom takes a top Si atom's place, and pushes it out onto the surface"}, "outcome": "Three saddles were found on the path.", "values": [{"quantity": "barrier", "definition": "The energy of saddle 1 less that of the surface before the step. It's the path's largest rise from a minimum to a later saddle. In HSE06-D3(BJ), another of the path's saddles or minima gives a larger value, which is the one given.", "eV": {"r²SCAN+rVV10": 1.11, "HSE06-D3(BJ)": 1.15, "rev-vdW-DF2": 0.86, "RPBE": 0.95}, "agreement": "The slab's 3 methods with dispersion span 0.29 eV, or 26% of r²SCAN+rVV10's value.", "zero_point_term_to_add_eV": {"r²SCAN+rVV10": -0.03}}, {"quantity": "reverse barrier", "definition": "The energy of saddle 1 less that of the path's end. It's the largest such rise on the way back from the path's end. In HSE06-D3(BJ), another of the path's saddles or minima gives a larger value, which is the one given.", "eV": {"r²SCAN+rVV10": 0.97, "HSE06-D3(BJ)": 0.88, "rev-vdW-DF2": 0.86, "RPBE": 0.95}, "agreement": "The slab's 3 methods with dispersion span 0.11 eV, or 11% of r²SCAN+rVV10's value.", "zero_point_term_to_add_eV": {"r²SCAN+rVV10": -0.02}}, {"quantity": "reaction energy", "definition": "The energy of the path's end less that of the surface before the step. It's negative where the step releases energy. The product is the minimum in which this path ends, and may not be the lowest.", "eV": {"r²SCAN+rVV10": 0.13, "HSE06-D3(BJ)": 0.27, "rev-vdW-DF2": -0.01, "RPBE": 0.0}, "agreement": "The slab's 3 methods with dispersion lie on both sides of zero, and span 0.28 eV, or 215% of r²SCAN+rVV10's value.", "zero_point_term_to_add_eV": {"r²SCAN+rVV10": -0.01}}, {"quantity": "reaction energy to the lowest product found", "definition": "The same equation's energy, to the lowest product of a separate search over sites and conformers, which a learned potential proposed and DFT relaxed. No path to that product was calculated. This case's series take this value. In it Si11 is bonded to Si12, Si8 and Ge24; P145 is bonded to Si27, Si12 and Ge23.", "eV": {"r²SCAN+rVV10": -0.01, "HSE06-D3(BJ)": 0.04, "rev-vdW-DF2": -0.14, "RPBE": -0.13}, "agreement": "The slab's 3 methods with dispersion disagree on the sign, and span 0.18 eV."}], "rate_constants": {"about": "log₁₀ of rates in s⁻¹ over one saddle at one site, by harmonic transition-state theory. Each takes its method's energies, and r²SCAN+rVV10's quantum vibrations of the atoms that the zero-point terms cover, with those under 50 cm⁻¹ raised to that. The spread is that of the methods with dispersion. It isn't the whole error, since tunnelling, other paths, anharmonic motion and the other atoms' entropy are left out. None is given where a barrier is too low for the theory, or from a molecule that the method binds by under 3kT. They haven't been checked against measurements, and aren't rates of growth or etching.", "tables": [{"of": "From the surface before the step over saddle 1. In HSE06-D3(BJ) another saddle or minimum gives a larger rise, so there the step is probably slower.", "rates": [{"celsius": 400, "log10_per_second": {"r²SCAN+rVV10": 4.9, "HSE06-D3(BJ)": 5.6, "rev-vdW-DF2": 6.8, "RPBE": 6.0}, "spread_in_decades": 1.9}, {"celsius": 600, "log10_per_second": {"r²SCAN+rVV10": 6.8, "HSE06-D3(BJ)": 7.3, "rev-vdW-DF2": 8.2, "RPBE": 7.7}, "spread_in_decades": 1.4}, {"celsius": 800, "log10_per_second": {"r²SCAN+rVV10": 8.0, "HSE06-D3(BJ)": 8.4, "rev-vdW-DF2": 9.1, "RPBE": 8.7}, "spread_in_decades": 1.1}, {"celsius": 1000, "log10_per_second": {"r²SCAN+rVV10": 8.8, "HSE06-D3(BJ)": 9.2, "rev-vdW-DF2": 9.8, "RPBE": 9.4}, "spread_in_decades": 1.0}]}, {"of": "Backwards from the path's end over saddle 1. In HSE06-D3(BJ) another saddle or minimum gives a larger rise, so there the step is probably slower. ", "rates": [{"celsius": 400, "log10_per_second": {"r²SCAN+rVV10": 5.6, "HSE06-D3(BJ)": 7.4, "rev-vdW-DF2": 6.4, "RPBE": 5.8}, "spread_in_decades": 1.8}, {"celsius": 600, "log10_per_second": {"r²SCAN+rVV10": 7.3, "HSE06-D3(BJ)": 8.6, "rev-vdW-DF2": 7.9, "RPBE": 7.4}, "spread_in_decades": 1.3}, {"celsius": 800, "log10_per_second": {"r²SCAN+rVV10": 8.3, "HSE06-D3(BJ)": 9.4, "rev-vdW-DF2": 8.8, "RPBE": 8.4}, "spread_in_decades": 1.1}, {"celsius": 1000, "log10_per_second": {"r²SCAN+rVV10": 9.1, "HSE06-D3(BJ)": 10.0, "rev-vdW-DF2": 9.5, "RPBE": 9.1}, "spread_in_decades": 0.9}]}]}, "notes": ["Where two minima follow each other on the path, the saddle between them wasn't located. They can differ in conformation or in bonding.", "Some of this surface's bare mixed dimers have Si up, as a row's tilts were started alternating. ", "HSE06-D3(BJ)'s values are less sure, since the program warned of the surface before the step, saddle 1, saddle 2, saddle 3 and the path's end (dispersion reference change)."], "states": {"about": "All of these are r²SCAN+rVV10's, unless a key names another method. An atom's number is its place in the cell, and a bonded neighbour is any atom within about 1.3 times the sum of the covalent radii, which at a saddle can be a mere contact. Energies count from the surface before the step, with any arriving gas far away. An imaginary wavenumber is from DFT's curvature along a direction that the optimiser's model gave, so its size is a lower limit. Bader's charges are left out where their basins were doubtful, and on a slab with covalent bonds between like atoms, where their signs can mislead. Löwdin's are on another scale, and are too positive by the electrons that their orbitals miss, as their mean shows. Atoms' moments are Hirshfeld's. A slab's gap and edges are those of the whole thin slab at its k-points, surface states and underside included, so they aren't the material's own. Those points omit Γ, so they can overstate even the slab's gap, and serve only to compare states. The dipole is the whole cell's, and is positive where its positive end is on top.", "in_order": [{"state": "the surface before the step", "is": "a minimum", "energy_eV": 0.0, "bonded_neighbours_Å": {"Si15": "P145 2.28, Si31 2.39, Si27 2.47, Ge16 2.45", "P145": "Si11 2.26, Si27 2.27, Si15 2.28"}, "loewdin_charges_e": {"Si15": 0.23, "P145": -0.07, "mean of all atoms": 0.04}, "moments_muB": {"cell": 1.0, "Si12": 0.55}, "gap_eV": {"r²SCAN+rVV10": 0.67, "HSE06-D3(BJ)": 1.02}, "band_edges_from_the_vacuum_eV": {"r²SCAN+rVV10": {"highest_filled": -5.14, "lowest_empty": -4.47}, "HSE06-D3(BJ)": {"highest_filled": -5.26, "lowest_empty": -4.24}}, "dipole_e_Å": -0.24}, {"state": "the path's start", "is": "a minimum", "energy_eV": 0.0}, {"state": "saddle 1", "is": "a saddle", "energy_eV": 1.11, "imaginary_wavenumber_per_cm": 110, "bonded_neighbours_Å": {"Si15": "P145 2.13, Si31 2.38, Si27 2.92, Ge16 2.39", "P145": "Si15 2.13, Si27 2.29"}, "loewdin_charges_e": {"Si15": 0.34, "P145": -0.09, "mean of all atoms": 0.04}, "moments_muB": {"cell": 1.0, "P145": 0.3, "Si15": 0.14}, "gap_eV": {"r²SCAN+rVV10": 0.43, "HSE06-D3(BJ)": 0.75}, "dipole_e_Å": -0.26, "other_bonds_since_the_reactants": "Si11–P145 parted"}, {"state": "intermediate 1", "is": "a minimum", "energy_eV": 0.57, "other_bonds_since_the_reactants": "Si3–Si15 and Si31–P145 formed, and Si11–P145 and Si15–Si27 parted"}, {"state": "saddle 2", "is": "a saddle", "energy_eV": 0.98, "imaginary_wavenumber_per_cm": 268, "bonded_neighbours_Å": {"Si15": "P145 2.16, Ge16 2.33, Ge32 2.97, Ge28 2.98", "P145": "Si15 2.16, Si31 2.30, Si27 2.30"}, "loewdin_charges_e": {"Si15": 0.23, "P145": -0.07, "mean of all atoms": 0.04}, "moments_muB": {"cell": -1.0, "Si15": -0.43}, "gap_eV": {"r²SCAN+rVV10": 0.15, "HSE06-D3(BJ)": 0.43}, "dipole_e_Å": -0.19, "other_bonds_since_the_reactants": "Si31–P145 formed, and Si11–P145, Si15–Si27 and Si15–Si31 parted"}, {"state": "intermediate 2", "is": "a minimum", "energy_eV": 0.54, "other_bonds_since_the_reactants": "Si11–Si15, Si12–Ge39 and Si31–P145 formed, and Si11–P145 and Si15–Si31 parted"}, {"state": "intermediate 3", "is": "a minimum", "energy_eV": 0.61, "other_bonds_since_the_reactants": "Si11–Si15 and Si31–P145 formed, and Si11–P145 and Si15–Si31 parted"}, {"state": "saddle 3", "is": "a saddle", "energy_eV": 1.06, "imaginary_wavenumber_per_cm": 168, "bonded_neighbours_Å": {"Si15": "P145 2.24, Si11 2.49, Si27 2.88, Ge16 2.53", "P145": "Si15 2.24, Si27 2.25, Si31 2.30"}, "loewdin_charges_e": {"Si15": 0.25, "P145": -0.13, "mean of all atoms": 0.04}, "moments_muB": {"cell": 1.0, "Si12": 0.55, "Si11": 0.16}, "gap_eV": {"r²SCAN+rVV10": 0.49, "HSE06-D3(BJ)": 0.76}, "dipole_e_Å": -0.2, "other_bonds_since_the_reactants": "Si11–Si15 and Si31–P145 formed, and Si11–P145 and Si15–Si31 parted"}, {"state": "the path's end", "is": "a minimum", "energy_eV": 0.13, "bonded_neighbours_Å": {"Si15": "Si12 2.30, Si11 2.35, Ge16 2.65", "P145": "Si27 2.25, Si31 2.27, Ge16 2.42"}, "loewdin_charges_e": {"Si15": 0.16, "P145": -0.15, "mean of all atoms": 0.04}, "moments_muB": {"cell": 1.0, "Ge16": 0.21, "Si11": 0.14}, "gap_eV": {"r²SCAN+rVV10": 0.33, "HSE06-D3(BJ)": 0.57}, "dipole_e_Å": -0.21, "other_bonds_since_the_reactants": "Si11–Si15, Si12–Si15, Ge16–P145 and Si31–P145 formed, and Si11–P145, Si15–Si27, Si15–Si31 and Si15–P145 parted"}]}, "structures": {"about": "Positions in Å of the reacting groups and the atoms that hold them, with the vacuum along +z. The slab is periodic in its plane, so two bonded atoms may be printed a cell apart. The minima and saddles are r²SCAN+rVV10's.", "the path's start": "Si11 8.68 7.92 15.18; Si12 11.01 7.75 15.22; Si15 8.79 11.40 15.12; Ge16 11.16 11.55 15.70; Si27 7.74 9.62 13.77; Ge28 11.55 9.73 14.04; Si31 7.88 13.38 14.15; Ge32 11.49 13.31 13.97; P145 7.57 9.70 16.03", "saddle 1": "Si11 8.32 7.79 15.61; Si12 10.52 7.70 14.84; Si15 9.05 11.84 15.31; Ge16 11.39 11.57 15.70; Si27 7.75 9.53 14.10; Ge28 11.45 9.71 14.01; Si31 7.93 13.53 14.06; Ge32 11.52 13.34 13.92; P145 7.03 11.20 15.49", "saddle 2": "Si11 8.33 7.88 15.56; Si12 10.53 7.71 14.87; Si15 9.86 11.54 15.70; Ge16 12.19 11.52 15.68; Si27 7.82 9.63 14.04; Ge28 11.50 9.70 14.03; Si31 7.82 13.44 14.03; Ge32 11.51 13.33 13.99; P145 7.73 11.54 15.32", "saddle 3": "Si11 8.48 7.95 15.49; Si12 10.84 7.75 15.25; Si15 9.22 10.15 16.41; Ge16 11.26 11.43 15.65; Si27 7.83 9.65 13.93; Ge28 11.51 9.62 13.98; Si31 7.88 13.49 14.06; Ge32 11.45 13.29 13.97; P145 7.88 11.50 15.21", "the path's end": "Si11 8.44 8.00 15.35; Si12 10.98 7.70 15.12; Si15 10.03 9.01 16.75; Ge16 10.51 11.31 15.52; Si27 7.79 9.78 13.97; Ge28 11.44 9.61 13.85; Si31 7.87 13.42 14.04; Ge32 11.44 13.25 14.07; P145 8.11 11.56 15.32"}, "notes_on_the_results": {"doubts": ["The program warned of the lowest product in HSE06-D3(BJ) (dispersion reference change)."]}, "run_times": ["relaxations with the learned potential PET-MAD and D3(BJ), 5 runs (145 atoms): 62 to 735 s each on 8 vCPUs (AMD EPYC).", "r²SCAN+rVV10 relaxation in our DFT code, with the learned potential PET-MAD choosing the steps, 10 runs (145 atoms): 277 to 776 s each on 16 vCPUs (AMD EPYC).", "r²SCAN+rVV10 single point in our DFT code, with a search for lower electronic states, 18 runs (145 atoms): 160 to 1,096 s each on 16 vCPUs (AMD EPYC, Intel Xeon).", "search for the step's paths with the learned potential PET-MAD and D3(BJ) (145 atoms): 5,959 s on 16 vCPUs (AMD EPYC).", "r²SCAN+rVV10 search for saddles and their ends in our DFT code, with the learned potential PET-MAD choosing the steps (145 atoms): 28,460 s on 16 vCPUs (AMD EPYC).", "rev-vdW-DF2 single point in our DFT code, with a search for lower electronic states, 2 runs (145 atoms): 191 to 222 s each on 16 vCPUs (AMD EPYC).", "RPBE single point in our DFT code, with a search for lower electronic states, 2 runs (145 atoms): 162 to 194 s each on 16 vCPUs (AMD EPYC).", "HSE06-D3(BJ) single point in our DFT code, with a search for lower electronic states, 2 runs (145 atoms): 26 to 31 s each on one H200.", "rev-vdW-DF2 single points on 4 structures in our DFT code, with a search for lower electronic states (145 atoms): 1,106 s on 16 vCPUs (AMD EPYC).", "RPBE single points on 4 structures in our DFT code, with a search for lower electronic states (145 atoms): 698 s on 16 vCPUs (AMD EPYC).", "HSE06-D3(BJ) single points on 4 structures in our DFT code, with a search for lower electronic states (145 atoms): 140 s on one H200.", "r²SCAN+rVV10 force constants by finite differences in our DFT code, 5 runs (145 atoms): 1,879 to 2,342 s each on 16 vCPUs (AMD EPYC)."]}